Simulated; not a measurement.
{"formula": "BaAl2Si2", "space_group": "Pnma", "property": "surface energy and work function", "of": {"face": "(1 0 1)", "terminations": ["Si, with Ba at 0.42 Å beneath it as cut", "Al, with Si at 0.23 Å, Si at 1.23 Å, Al at 1.44 Å and Si at 1.84 Å beneath it as cut"]}, "method": {"name": "r²SCAN on a slab", "program": "dft", "known_error": "In our r²SCAN tests, work functions were 0.2 eV too low on average and up to 0.7 (37 faces of 16 crystals), and five elements' mean surface energies within 21% of measurement; compounds' are untested."}, "notes": ["The surface stress is rough: in our test on one face of a metal, it went from 0.8 to 1.9 N/m with the mesh and the thickness.", "The slab's two sides differ, so its energy and stress are their means, and any pair of numbers is in the order of the terminations.", "The slab is bare and stoichiometric. A learned potential (PET-OMat) chose its cut and starting positions, from which r²SCAN relaxed it, with its middle held. A reconstruction may have been missed, and no other thickness was tried."], "structure": {"cell": {"a": 10.156, "b": 4.234, "c": 10.898}, "sites": [["Ba", "4c", 0.2479, 0.25, 0.1751], ["Al", "4c", 0.0407, 0.25, 0.8824], ["Al", "4c", 0.1005, 0.25, 0.4528], ["Si", "4c", 0.3539, 0.25, 0.4589], ["Si", "4c", 0.477, 0.25, 0.844]], "relaxed_in": "r²SCAN", "starting_structure": "a measured one from the Crystallography Open Database", "slab": {"atoms": 40, "thickness_A": 14.9, "surface_cell": {"a": 4.23, "b": 14.9, "gamma": 90.0}}}, "values": {"mean_surface_energy_J_per_m2": 1.0, "work_function_eV": [3.1, 4.26], "mean_tensile_surface_stress_averaged_over_directions_N_per_m": 0.4, "outer_atoms_move_out_from_slab_middle_A": [{"Si": -0.08}, {"Al": -0.09}]}, "ground_state": {"method": "r²SCAN", "program": "dft", "energy_above_hull_meV_per_atom": 0, "magnetic_order": "none"}, "notes_on_the_results": {"notes": ["The cut breaks 17.4 Ba–Al (3.57 to 3.84 Å), 11.1 Ba–Si (3.27 to 3.51 Å) and 6.3 Al–Si (2.55 to 2.57 Å) bonds per nm², for the two new faces together.", "Another cut of this face gives 0.86 J/m², as the mean of its two sides."]}, "run_times": {"this_property": ["The learned potential PET-OMat, first guess at the structure, which DFT may not use (20 atoms): 11 s on 4 vCPUs (AMD EPYC).", "The learned potential PET-OMat, screening and relaxations of candidate slabs, 3 runs (at most 112 atoms): from 48 s (1 face) to 2.9 min (12 faces) on 16 vCPUs, summing to 6.2 min.", "r²SCAN relaxation in a fixed cell, 4 runs (cell with vacuum): from 17 s (20 atoms, 36 k-points, 5 steps) to 2.2 min (80 atoms, 20 k-points, 7 steps) on 16 vCPUs (AMD EPYC), summing to 4.7 min.", "r²SCAN single point, 7 runs: from 20 s (20 atoms, 468 k-points) to 1.9 min (80 atoms, 35 k-points, cell with vacuum) on 16 vCPUs (AMD EPYC), summing to 6.0 min.", "Together these used 4.5 vCPU-hours.", "These runs were for 4 cuts of its faces together."]}}